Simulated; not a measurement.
{"formula": "C34H32N2S2", "space_group": "P-1", "property": "refractive index and optical absorption", "method": {"name": "r²SCAN+rVV10 by independent particles, moved to HSE06's gap, without excitons, local fields, phonons or spin–orbit coupling", "program": "dft", "known_error": "In our tests on three crystals of molecules or rare-gas atoms the refractive index was 6 to 9% too high, partly because their relaxed cells are denser than the measured ones."}, "notes": ["Local fields, which are strong in a molecule or a molecular ion, would lower the index most along its bonds, and can halve the birefringence.", "The onsets rest on HSE06's gap, which is too narrow in such crystals, and leave out excitons, which lower a real edge and so take back much of that error, or reverse it. In our two tests, that gap lay 0.3 and 0.4 eV above the measured edge of absorption.", "Coordinates of k are in the reciprocal axes of the conventional cell."], "caution": "The crystal's structure or ground state is in some doubt; see the notes after the results.", "values": {"refractive_index_at_long_wavelengths": 2.05, "electronic_permittivity": 4.21, "refractive_index_at_589_nm": 2.51, "refractive_index_at_589_nm_by_polarisation": {"at 36° from a": 1.6, "at 36° from b": 1.98, "at 45° from c": 3.52}, "birefringence_at_long_wavelengths": 1.003, "birefringence_at_589_nm": 1.92, "abbe_number": null, "onset_of_direct_absorption_at_1_per_μm_eV": 2.45, "onset_above_band_gap_eV": 0.01, "onset_of_direct_absorption_at_10_per_μm_eV": 2.45, "direct_absorption_at_589_nm_per_μm": 0, "efficiency_of_an_ideal_solar_cell_0.5_μm_thick_by_direct_absorption_percent": 12.9}, "structure": {"cell": {"a": 7.536, "b": 9.48, "c": 9.648, "alpha": 84.47, "beta": 75.62, "gamma": 81.89}, "sites": [["C", "2i", 0.0258, 0.3558, 0.0503], ["C", "2i", 0.0455, 0.6119, 0.0726], ["C", "2i", 0.0633, 0.2212, 0.1227], ["C", "2i", 0.0695, 0.4689, 0.1189], ["C", "2i", 0.0803, 0.1927, 0.7741], ["C", "2i", 0.1317, 0.2296, 0.2407], ["C", "2i", 0.1799, 0.1148, 0.3316], ["C", "2i", 0.2105, 0.2819, 0.6676], ["C", "2i", 0.2216, 0.0107, 0.4063], ["C", "2i", 0.2396, 0.796, 0.0792], ["C", "2i", 0.2511, 0.7513, 0.4538], ["C", "2i", 0.2728, 0.8875, 0.489], ["C", "2i", 0.3048, 0.6307, 0.5336], ["C", "2i", 0.3492, 0.8981, 0.6058], ["C", "2i", 0.3803, 0.6425, 0.6492], ["C", "2i", 0.4023, 0.7766, 0.6845], ["C", "2i", 0.4215, 0.6992, 0.0505], ["H", "2i", 0.0338, 0.1153, 0.718], ["H", "2i", 0.0396, 0.1201, 0.0921], ["H", "2i", 0.153, 0.1307, 0.8507], ["H", "2i", 0.1401, 0.3377, 0.5883], ["H", "2i", 0.1923, 0.7399, 0.3644], ["H", "2i", 0.2178, 0.852, 0.9781], ["H", "2i", 0.2447, 0.8781, 0.1499], ["H", "2i", 0.256, 0.3612, 0.7216], ["H", "2i", 0.2878, 0.5268, 0.5049], ["H", "2i", 0.3333, 0.2167, 0.611], ["H", "2i", 0.3693, 1.0018, 0.6327], ["H", "2i", 0.4235, 0.5478, 0.7107], ["H", "2i", 0.421, 0.6158, 0.9799], ["H", "2i", 0.4473, 0.6476, 0.1511], ["H", "2i", 0.4637, 0.7867, 0.7726], ["H", "2i", 0.4642, 0.2398, 1.0005], ["N", "2i", 0.0854, 0.7169, 0.1535], ["S", "2i", 0.1546, 0.4061, 0.2677]], "relaxed_in": "r²SCAN+rVV10", "starting_structure": "a measured one from the Crystallography Open Database"}, "ground_state": {"method": "r²SCAN+rVV10", "program": "dft", "energy_above_hull_meV_per_atom": 207, "magnetic_order": "none"}, "notes_on_the_results": {"notes": ["Every transition is moved up by 0.51 eV, which makes the least direct gap 2.45 eV, as in HSE06. That is also its band gap, to within 0.02 eV.", "The transition across r²SCAN+rVV10's least direct gap, at the zone-boundary point k = (0, 0.5, 0), is allowed: its Kane energy 2|p|²/m is 2.76 eV, as a mean over polarisations.", "Some polarisation reaches 1 per μm at 2.45 eV, and each has done so by 3.32 eV. But they don't all reach it at once until 3.97 eV.", "Up to 9 eV, the mean ε₂, smoothed by 0.1 eV, has 6 peaks, of which the lowest in energy and the most prominent are 7.7 at 2.5 eV, 3.7 at 3.2 eV, 2.1 at 4.1 eV and 2.9 at 7.0 eV.", "The mean index doesn't rise from 656 nm to 486, where it is 2.34 and 2.27, so it has no Abbe number.", "Sunlight (AM1.5G) offers 6.9 mA/cm² above the band gap of 2.44 eV, of which a film 500 nm thick on a mirror, with no reflection at its front, absorbs 6.5. With only the radiative loss of a perfect absorber with that gap, a film's efficiency would be 12.9%.", "The remaining notes are on the crystal's structure and ground state.", "Its volume ends 8% smaller than in the measured structure from which it began. The calculation leaves out thermal and zero-point expansion.", "In our tests on crystals of molecules, so narrow a gap in r²SCAN+rVV10 was typically 25 to 40% narrower than HSE06's, which may itself be too narrow."]}, "run_times": {"this_property": ["HSE06 single point with band energies (70 atoms, 18 k-points, bands at 10 k-points): 45 s on 32 vCPUs (Intel Xeon).", "r²SCAN+rVV10 single point with independent-particle optics (70 atoms, 32 k-points, 259 bands, k·p interpolation between the k-points): 1.8 min on 16 vCPUs (Intel Xeon).", "r²SCAN+rVV10 single point with independent-particle optics (70 atoms, 32 k-points, 1 k-point for the optics, 90 empty bands): 62 s on 16 vCPUs (Intel Xeon).", "Together these used 69 vCPU-minutes."]}}